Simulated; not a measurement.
{"material": "amorphous SiO₂/largely crystalline HfO₂ with an oxide layer of 50% B and 50% Ce", "family": "dipole layers between amorphous silica and largely crystalline hafnia", "design": {"dopant": "B", "codopant": "Ce", "share": 50}, "added_cations_1e14_per_cm2": {"B": 3.63, "Ce": 3.63}, "method": "Learned potentials made this structure. NEP89 quenched the two films, and PET-MAD relaxed them, and then, with every mass set to 25 u, melted the middle of the stack at 5000 K, held it at 3200 K for 4.5 ps, cooled it to 1400 K in 9 ps and then to 100 K, and relaxed it. r²SCAN at 500 eV (PAW, Γ point, dipole correction) then relaxed it for up to 12 steps, towards 0.12 eV/Å. Atoms tagged 0 stayed where the potentials put them, and those tagged 2 moved as one body. The undoped stacks' and crystalline oxides' values were calculated beforehand in the DFT code, with the same PAW files. A threshold shift is the vacuum step of a blank, which is the same stack with a layer of HfO₂, less this stack's.", "check_against_measurements": "This method missed its check: for six elements, differences between mean shifts were 0.32 V off, where 0.25 was allowed and predicting no change gives 0.44. That supports a large change's direction, and not its size. The other quantities are unchecked. No measured shift was compared for B. No measured shift was compared for Ce.", "limits": "There is no silicon channel, gate metal or fixed charge, and the layer was put at the interface by hand. The potentials have no explicit long-range electrostatics. PET-MAD's energies favour large dipoles more than r²SCAN's do, so it probably exaggerates differences between layers. The slab's free faces can set its gap. The melt's height is fixed by an assumed volume for each oxide, which the added thickness mostly repeats.", "note": "This is one small glass. Its step scatters from glass to glass by 0.6 to 1.2 V, depending on the layer, so only the mean of many is a prediction. A state's shares are as the DFT code divides it among the atoms, and another division would give other shares.", "zero_of_the_shifts": "The blank only adds HfO₂ to HfO₂, which should shift nothing, yet its vacuum step lies 0.26 ± 0.05 V from that of the stack with no layer, for an unknown cause. So the zero of these shifts is unsure by about that much, and those from the blank were mostly more negative than the measured ones.", "threshold_shift_of_all_cells_V": {"mean": -0.518, "standard_error": 0.064, "cells": 124, "mean_from_the_stack_with_no_layer": -0.257}, "r2SCAN": {"vacuum_step_hafnia_less_silica_eV": 0.694, "slab_gap_eV": 0.644, "highest_filled_state_shares": {"O": 0.93, "Si": 0.0, "Hf": 0.06, "Ce": 0.01, "B": 0.0}, "lowest_empty_state_shares": {"O": 0.03, "Si": 0.0, "Hf": 0.0, "Ce": 0.97, "B": 0.0}, "threshold_shift_V": -2.302, "largest_force_left_eV_per_angstrom": 0.118, "dopants": {"B": {"effective_coordination_number": 2.99, "oxygen_bond_angstrom": 1.377, "share_of_its_oxygens_on_Si": 0.55, "share_of_its_oxygens_on_Hf": 0.36}, "Ce": {"effective_coordination_number": 4.77, "oxygen_bond_angstrom": 2.2, "share_of_its_oxygens_on_Si": 0.33, "share_of_its_oxygens_on_Hf": 0.75}}, "Si_O_Si_bridges": 39, "oxygens_on_one_Si": 17, "O_O_bonds": 0}, "structure_from_the_learned_potentials": {"cell_angstrom": [10.5, 10.5, 29.0], "elements": "O O O Si O Si O Si O O O Si Si O Si O Si O O Si O O O Si Si O O O Si Si O Si O Si O Si O Si O Si O O Si O Si O O O O Si O O O O O O O O O O Si O Si O Si O O O O O Si O Hf Hf O Hf O O O O O O Hf O Hf Hf O Hf O Hf O O O O O Hf Hf Hf O O Hf O Hf O O O O Hf Hf O O O Hf O O O Hf O O Hf O O O Hf O O O O O O Hf O Hf O O O Hf O O Hf O O Hf O Ce O O B O Ce B B O O Ce O O O O O O O Ce O O B", "tags": "1110100110100011111010010000001110010101011001001011010100111100100011102221121221221211112211121112121211212121221211222122212121112122121212211111111111111111111111", "positions_angstrom": [[2.506, 5.72, 9.89], [2.733, 4.759, 12.283], [4.365, 0.68, 9.829], [3.048, 6.274, 8.492], [8.167, 6.796, 17.793], [3.704, 4.766, 6.027], [3.866, 1.414, 7.537], [6.187, 8.175, 11.85], [0.447, 7.435, 13.565], [5.513, 8.206, 5.412], [4.33, 8.176, 16.19], [8.765, 9.824, 6.345], [5.03, 0.634, 8.354], [2.208, 0.648, 5.588], [0.682, 6.138, 14.542], [7.599, 8.597, 12.528], [5.626, 7.085, 9.062], [7.212, 0.098, 14.204], [8.609, 1.781, 9.848], [8.962, 6.721, 6.536], [4.119, 10.033, 18.263], [8.94, 5.704, 7.816], [10.147, 10.12, 5.5], [2.081, 5.997, 11.431], [7.987, 1.631, 8.331], [7.657, 6.452, 5.565], [0.04, 3.918, 8.973], [5.44, 9.821, 7.462], [5.764, 9.775, 5.855], [8.961, 4.293, 8.612], [3.915, 1.577, 12.166], [7.894, 9.132, 14.068], [0.922, 1.607, 8.611], [3.611, 1.467, 5.937], [2.461, 5.691, 5.424], [7.691, 1.614, 13.861], [8.666, 0.412, 7.534], [9.148, 2.415, 11.273], [1.766, 6.825, 7.67], [1.325, 0.118, 8.924], [6.324, 6.992, 7.609], [7.775, 4.351, 9.777], [4.03, 2.116, 10.658], [6.371, 1.542, 8.404], [6.106, 6.777, 6.004], [1.464, 8.817, 15.503], [8.414, 3.063, 7.682], [5.112, 5.533, 5.601], [1.766, 10.018, 10.255], [1.471, 6.856, 6.062], [6.358, 7.969, 10.206], [1.028, 10.124, 13.21], [4.819, 0.511, 5.26], [0.472, 5.572, 11.458], [8.879, 8.308, 6.941], [5.281, 3.107, 10.332], [3.632, 4.993, 7.647], [3.628, 3.132, 5.614], [5.497, 5.59, 9.66], [0.289, 2.203, 11.096], [0.49, 8.938, 14.205], [7.265, 8.117, 15.104], [1.202, 9.896, 6.007], [1.726, 8.403, 5.527], [6.263, 4.407, 10.431], [1.096, 9.805, 7.611], [4.09, 7.516, 8.69], [7.354, 10.024, 5.528], [6.35, 4.723, 12.011], [2.616, 2.804, 10.09], [1.016, 2.796, 9.746], [10.402, 6.494, 5.794], [4.043, 9.474, 23.306], [9.3, 9.469, 23.318], [5.19, 0.721, 23.74], [2.851, 9.326, 19.644], [4.69, 2.181, 18.984], [0.264, 2.469, 21.921], [1.74, 9.519, 17.916], [5.515, 5.973, 21.921], [5.186, 4.224, 23.735], [9.61, 9.598, 17.838], [4.039, 5.97, 23.305], [8.046, 2.469, 21.735], [5.746, 0.734, 18.023], [1.381, 0.721, 22.203], [7.43, 4.29, 19.798], [6.562, 7.558, 16.841], [9.421, 0.614, 19.855], [8.695, 6.098, 19.582], [0.266, 9.471, 21.923], [8.041, 5.973, 21.734], [3.953, 4.24, 16.765], [9.341, 7.92, 19.936], [3.803, 4.568, 19.41], [1.376, 7.72, 22.199], [2.205, 5.862, 19.535], [2.843, 2.669, 19.553], [1.582, 7.774, 20.057], [2.75, 0.726, 23.679], [4.446, 1.761, 14.309], [10.443, 7.715, 23.733], [3.701, 6.132, 16.128], [5.185, 7.721, 23.736], [6.822, 9.451, 17.876], [3.398, 0.018, 14.303], [8.004, 0.721, 23.696], [3.202, 9.787, 16.337], [4.04, 2.47, 23.308], [1.782, 0.673, 20.054], [2.789, 5.967, 21.716], [4.218, 7.82, 19.992], [1.377, 4.219, 22.201], [2.794, 9.482, 21.718], [3.037, 3.225, 14.138], [5.521, 9.474, 21.926], [8.215, 2.332, 19.466], [1.443, 4.104, 20.158], [2.746, 4.222, 23.674], [9.298, 2.467, 23.318], [0.261, 5.968, 21.918], [5.481, 6.593, 18.461], [8.0, 7.722, 23.691], [6.631, 4.222, 22.217], [10.443, 4.218, 23.736], [0.785, 0.916, 16.089], [2.793, 2.469, 21.717], [6.297, 2.41, 14.009], [2.747, 7.723, 23.668], [5.581, 6.86, 12.61], [8.241, 9.505, 19.475], [1.926, 2.138, 17.968], [9.295, 5.967, 23.317], [4.678, 0.983, 16.2], [8.0, 4.22, 23.691], [8.05, 9.479, 21.735], [0.379, 0.874, 18.305], [10.447, 0.718, 23.738], [5.755, 5.876, 16.138], [6.635, 0.722, 22.22], [4.638, 4.948, 13.678], [5.52, 2.471, 21.927], [6.63, 7.722, 22.218], [6.846, 0.678, 19.941], [2.996, 9.61, 12.21], [5.061, 9.304, 12.052], [6.996, 2.346, 17.804], [5.524, 5.518, 12.779], [8.274, 1.57, 12.309], [0.588, 1.893, 14.499], [3.373, 4.385, 13.434], [10.25, 4.806, 12.338], [9.26, 3.942, 11.891], [6.664, 7.749, 20.109], [0.186, 7.74, 17.615], [0.032, 4.835, 13.698], [2.272, 5.839, 14.736], [0.06, 5.857, 18.917], [8.989, 2.117, 14.683], [2.429, 6.544, 17.644], [9.732, 2.508, 18.279], [2.554, 7.479, 11.842], [5.532, 4.211, 18.029], [9.45, 9.382, 14.44], [10.423, 6.425, 15.914], [5.424, 7.4, 19.556]]}, "structure_after_r2SCAN": {"cell_angstrom": [10.5, 10.5, 29.0], "elements": "O O O Si O Si O Si O O O Si Si O Si O Si O O Si O O O Si Si O O O Si Si O Si O Si O Si O Si O Si O O Si O Si O O O O Si O O O O O O O O O O Si O Si O Si O O O O O Si O Hf Hf O Hf O O O O O O Hf O Hf Hf O Hf O Hf O O O O O Hf Hf Hf O O Hf O Hf O O O O Hf Hf O O O Hf O O O Hf O O Hf O O O Hf O O O O O O Hf O Hf O O O Hf O O Hf O O Hf O Ce O O B O Ce B B O O Ce O O O O O O O Ce O O B", "tags": "1110100110100011111010010000001110010101011001001011010100111100100011102221121221221211112211121112121211212121221211222122212121112122121212211111111111111111111111", "positions_angstrom": [[2.48, 5.718, 9.87], [2.624, 4.781, 12.236], [4.367, 0.69, 9.822], [3.048, 6.274, 8.492], [8.006, 6.901, 17.694], [3.704, 4.766, 6.027], [3.866, 1.414, 7.537], [6.127, 8.173, 11.844], [0.342, 7.449, 13.454], [5.513, 8.206, 5.412], [4.196, 8.299, 16.097], [8.765, 9.824, 6.345], [5.03, 0.634, 8.354], [2.208, 0.648, 5.588], [0.603, 6.172, 14.456], [7.55, 8.604, 12.489], [5.62, 7.071, 9.062], [7.166, 0.099, 14.188], [8.598, 1.76, 9.846], [8.962, 6.721, 6.536], [3.944, 10.163, 18.172], [8.94, 5.704, 7.816], [10.147, 10.12, 5.5], [2.0, 6.022, 11.389], [7.987, 1.631, 8.331], [7.657, 6.452, 5.565], [0.04, 3.918, 8.973], [5.44, 9.821, 7.462], [5.764, 9.775, 5.855], [8.961, 4.293, 8.612], [3.846, 1.614, 12.129], [7.824, 9.126, 14.032], [0.928, 1.614, 8.577], [3.611, 1.467, 5.937], [2.461, 5.691, 5.424], [7.646, 1.6, 13.825], [8.666, 0.412, 7.534], [9.179, 2.357, 11.259], [1.766, 6.825, 7.67], [1.322, 0.129, 8.917], [6.324, 6.992, 7.609], [7.772, 4.352, 9.762], [4.022, 2.131, 10.628], [6.371, 1.542, 8.404], [6.106, 6.777, 6.004], [1.428, 8.842, 15.345], [8.414, 3.063, 7.682], [5.112, 5.533, 5.601], [1.769, 10.052, 10.246], [1.471, 6.856, 6.062], [6.332, 7.955, 10.205], [0.905, 10.147, 13.094], [4.819, 0.511, 5.26], [0.387, 5.592, 11.382], [8.879, 8.308, 6.941], [5.29, 3.107, 10.336], [3.632, 4.993, 7.647], [3.628, 3.132, 5.614], [5.485, 5.57, 9.631], [0.319, 2.176, 11.06], [0.403, 8.95, 14.101], [7.16, 8.106, 15.027], [1.202, 9.896, 6.007], [1.726, 8.403, 5.527], [6.267, 4.409, 10.422], [1.096, 9.805, 7.611], [4.09, 7.516, 8.69], [7.354, 10.024, 5.528], [6.37, 4.77, 11.986], [2.631, 2.832, 10.024], [1.031, 2.802, 9.717], [10.402, 6.494, 5.794], [3.838, 9.623, 23.183], [9.095, 9.618, 23.195], [4.985, 0.87, 23.617], [2.647, 9.456, 19.536], [4.496, 2.308, 18.883], [0.059, 2.618, 21.798], [1.571, 9.625, 17.778], [5.31, 6.122, 21.798], [4.981, 4.372, 23.612], [9.434, 9.737, 17.742], [3.834, 6.119, 23.182], [7.841, 2.618, 21.612], [5.577, 0.858, 17.964], [1.176, 0.87, 22.08], [7.27, 4.423, 19.651], [6.388, 7.671, 16.776], [9.247, 0.758, 19.763], [8.513, 6.226, 19.504], [0.062, 9.619, 21.8], [7.836, 6.121, 21.611], [3.766, 4.337, 16.65], [9.149, 8.055, 19.834], [3.621, 4.694, 19.29], [1.171, 7.868, 22.076], [2.047, 5.992, 19.449], [2.64, 2.8, 19.423], [1.379, 7.918, 19.919], [2.545, 0.874, 23.556], [4.367, 1.863, 14.251], [10.238, 7.864, 23.61], [3.535, 6.241, 16.09], [4.981, 7.87, 23.613], [6.645, 9.566, 17.768], [3.265, 0.147, 14.219], [7.799, 0.87, 23.573], [3.062, 9.897, 16.268], [3.836, 2.619, 23.185], [1.584, 0.814, 19.914], [2.584, 6.116, 21.593], [4.021, 7.959, 19.876], [1.172, 4.368, 22.078], [2.59, 9.63, 21.595], [2.881, 3.265, 14.086], [5.316, 9.623, 21.803], [8.05, 2.467, 19.342], [1.249, 4.239, 20.022], [2.541, 4.371, 23.551], [9.093, 2.615, 23.195], [0.056, 6.117, 21.795], [5.281, 6.704, 18.363], [7.796, 7.87, 23.568], [6.426, 4.37, 22.094], [10.238, 4.367, 23.612], [0.722, 0.925, 15.921], [2.588, 2.617, 21.594], [6.252, 2.401, 13.861], [2.542, 7.872, 23.545], [5.499, 6.86, 12.591], [8.064, 9.639, 19.376], [1.735, 2.25, 17.821], [9.09, 6.116, 23.194], [4.55, 1.098, 16.105], [7.795, 4.369, 23.568], [7.845, 9.627, 21.612], [0.19, 0.977, 18.214], [10.242, 0.867, 23.615], [5.585, 5.976, 16.063], [6.43, 0.871, 22.097], [4.573, 4.879, 13.57], [5.315, 2.62, 21.804], [6.426, 7.871, 22.095], [6.664, 0.819, 19.818], [2.933, 9.626, 12.247], [5.008, 9.31, 12.031], [6.81, 2.473, 17.696], [5.477, 5.511, 12.736], [8.38, 1.487, 12.332], [0.48, 1.979, 14.408], [3.26, 4.423, 13.392], [10.21, 4.802, 12.272], [9.254, 3.886, 11.847], [6.464, 7.888, 19.986], [-0.006, 7.83, 17.53], [-0.011, 4.835, 13.623], [2.206, 5.891, 14.601], [-0.13, 6.003, 18.813], [8.906, 2.149, 14.692], [2.257, 6.678, 17.551], [9.539, 2.601, 18.105], [2.47, 7.505, 11.787], [5.382, 4.339, 17.929], [9.377, 9.361, 14.423], [10.342, 6.439, 15.818], [5.224, 7.533, 19.444]]}, "run_times": ["melt and quench of 2 cells with the learned potential PET-MAD, 64 runs (166 atoms): 3,548 to 6,232 s each on 4 vCPUs (AMD EPYC, Intel Xeon).", "r²SCAN relaxation, 127 runs (166 atoms): 503 to 9,206 s each on 16 vCPUs (AMD EPYC, Intel Xeon).", "HSE06 single point, 4 runs (166 atoms): 653 to 1,732 s each on 16 vCPUs (AMD EPYC, Intel Xeon)."]}